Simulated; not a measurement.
{"material": "YB₂ on β-Ga₂O₃(100)", "family": "contacts to zinc oxide and gallium oxide", "design": {"semiconductor": "beta-Ga2O3", "face": "(100)", "contact": "YB2"}, "name": "YB₂ on β-Ga₂O₃(100)", "semiconductor": "beta-Ga2O3", "semiconductor_face": "(100)", "contact": "YB2", "contact_structure": "relaxed from COD 1510853", "contact_space_group": "P6/mmm", "spin": "none, so any magnetic order is left out", "terminating_element": null, "segregated_element": null, "method": "Periodic cells of alternating semiconductor and contact, each with two interfaces and its own orientation of the contact, which takes the strain. The learned potential PET-MAD chose each cell's endings and arrangement. The DFT code then relaxed all but the semiconductor's middle in r²SCAN (PAW, 480 eV). A barrier joins r²SCAN's Fermi level to the bulk's HSE06 band edges through the electrostatic potential in that middle. It and the interface energy are means of the cell's two interfaces. The interface energy is against the bulk semiconductor and the strained contact, whose strain energy is the learned potential's, at the chemical potentials given, which are in the middle of any range that is left free, and against the pure element for any added atoms. That with no reservoir has each cell at the potentials that favour it least, of those that the two crystals allow. A relaxation has settled once its forces are under 0.12 eV/Å and the next step promises under 0.03 eV, or once they are under 0.35 eV/Å and two steps have gained under 0.03 eV.", "check_against_measurements": {"summary": "This method failed its comparison with measurements on such contacts. Against published electron barriers of 28 contacts on ZnO and β-Ga₂O₃, it was 0.57 eV off (root mean square), and 0.28 eV too low on average. The difference between two contacts was 0.75 eV off, which is worse than the 0.25 eV of predicting none, as it makes barriers vary with the metal far more than measured ones do. Compounds and interface energies are unchecked. That comparison came before the search was made to favour stoichiometric faces, and a rerun of most of its cases was still worse than predicting none. The calculated gaps of ZnO and β-Ga₂O₃ are only 2.50 and 4.19 eV, against a measured 3.35 (as quoted in Allen's thesis, University of Canterbury, 2008) and 4.88 (as quoted by Mock et al., Physical Review B 96, 245205, 2017), so hole barriers are probably too low. So these values are this method's, and aren't known to be a real contact's.", "properties": {}}, "notes": ["every interface is clean and at 0 K; the search lets the outer 3 to 4 Å of each crystal mix, which for a reactive metal can take up most or all of the contact, as that may be only 11 Å thick", "the search is short and can miss the lowest arrangement, and the barriers have no image lowering or band bending", "the k-mesh is shifted to leave out the zone's centre, so states at a band's very edge aren't sampled; a negative barrier means that the Fermi level lies in the band, and its size is rough", "in choosing the cells, any more or less O than a stoichiometric face has was priced at whichever end of the semiconductor's range of chemical potentials favours it least"], "caution": "Some of these results are doubtful; see the notes after them.", "electron_barrier_eV": 0.1, "hole_barrier_eV": 4.09, "hse06_band_gap_eV": 4.19, "interface_energy_J_per_m2": -2.63, "interface_energy_with_no_reservoir_J_per_m2": -0.08, "values_are": "means over the cells", "cells_without_a_result": 0, "barrier_standard_error_eV": 0.37, "barrier_standard_error_is": "from the difference between a cell's two interfaces", "chemical_potentials_against_the_elements_eV": {"Ga": -2.61, "O": -1.74, "Y": -0.96, "B": -0.48}, "cells": [{"contact_face": "(0001)", "contact_strains_percent": [6.3, 0.6], "area_angstrom2": 70.6, "formula": "B42Ga63O103Y29", "electron_barrier_eV": 0.1, "hole_barrier_eV": 4.09, "interface_energy_J_per_m2": -2.63, "rough_electron_barriers_at_the_semiconductors_upper_and_lower_faces_from_the_field_in_its_middle_eV": [-0.27, 0.46], "depth_of_the_deepest_atom_whose_bonding_differs_from_the_bulks_angstrom": 3.9, "k_mesh": [4, 2, 1], "largest_force_eV_per_angstrom": 0.082, "relaxation_settled": true, "thickest_mixed_layer_angstrom": 1.7, "contact_atoms": 71, "contact_atoms_over_3.6_angstrom_from_the_semiconductors": 32, "structure_from_the_learned_potential": {"lattice_angstrom": [[-6.077, 0.0, 0.0], [-3.038, -11.616, 0.0], [2.647, 3.617, 40.254]], "species": ["B", "B", "B", "B", "B", "B", "B", "B", "B", "B", "B", "B", "B", "B", "Y", "Y", "Y", "Y", "Y", "O", "O", "O", "O", "O", "O", "O", "Y", "Y", "Ga", "Ga", "Ga", "Ga", "O", "O", "O", "O", "O", "O", "O", "O", "Ga", "Ga", "Ga", "Ga", "Ga", "Ga", "Ga", "Ga", "O", "O", "O", "O", "O", "O", "O", "O", "O", "O", "O", "O", "O", "O", "O", "O", "Ga", "Ga", "Ga", "Ga", "Ga", "Ga", "Ga", "Ga", "O", "O", "O", "O", "O", "O", "O", "O", "Ga", "Ga", "Ga", "Ga", "Ga", "Ga", "Ga", "Ga", "O", "O", "O", "O", "O", "O", "O", "O", "O", "O", "O", "O", "O", "O", "O", "O", "Ga", "Ga", "Ga", "Ga", "Ga", "Ga", "Ga", "Ga", "O", "O", "O", "O", "O", "O", "O", "O", "Ga", "Ga", "Ga", "Ga", "Ga", "Ga", "Ga", "Ga", "O", "O", "O", "O", "O", "O", "O", "O", "O", "O", "O", "O", "O", "O", "Ga", "Ga", "O", "O", "Ga", "Ga", "Ga", "Ga", "Ga", "Ga", "O", "O", "O", "O", "O", "O", "O", "O", "Ga", "Ga", "Ga", "Ga", "Ga", "Ga", "Ga", "Ga", "O", "O", "O", "O", "O", "O", "O", "O", "O", "Ga", "Ga", "Ga", "Y", "O", "O", "O", "O", "O", "O", "O", "Y", "Y", "Y", "Y", "Y", "Y", "Y", "B", "B", "B", "B", "B", "B", "B", "B", "B", "B", "B", "B", "B", "B", "Y", "Y", "Y", "Y", "Y", "Y", "Y", "B", "B", "B", "B", "B", "B", "B", "B", "B", "B", "B", "B", "B", "B", "Y", "Y", "Y", "Y", "Y", "Y", "Y"], "cartesian_positions_angstrom": [[-1.765, -0.447, -14.841], [-7.913, -10.447, -14.813], [-4.066, -0.461, -14.806], [-3.998, -10.435, -14.813], [-7.882, -7.142, -14.716], [-4.844, -8.816, -14.732], [-3.892, -7.139, -14.698], [-3.932, -3.76, -14.668], [-4.889, -2.085, -14.696], [-7.0, -8.791, -14.692], [-0.868, -2.104, -14.683], [-1.768, -3.746, -14.608], [-6.896, -5.439, -14.596], [-4.865, -5.439, -14.583], [-6.021, -10.615, -12.882], [-6.066, -0.309, -12.857], [-2.804, -5.503, -12.743], [-5.811, -7.283, -12.719], [-5.723, -3.599, -12.67], [-1.859, -0.46, -11.553], [-7.904, -10.467, -11.486], [-7.52, -6.888, -11.46], [-4.867, -9.43, -11.416], [-4.183, -6.745, -11.367], [-4.06, -4.152, -11.327], [-4.963, -1.55, -11.318], [-2.851, -8.503, -11.036], [-2.914, -2.271, -10.82], [-7.285, -5.109, -10.196], [-5.045, -0.118, -10.055], [-4.275, -5.483, -9.977], [-5.081, -10.652, -9.952], [-3.384, -0.131, -9.232], [-5.853, -5.677, -9.093], [-3.498, -11.326, -9.104], [-2.715, -5.661, -9.058], [-5.794, -9.033, -8.927], [-2.834, -8.674, -8.896], [-6.297, -2.846, -8.927], [-3.193, -2.912, -8.81], [-7.334, -8.712, -7.912], [-4.8, -2.894, -7.878], [-4.348, -8.668, -7.807], [-1.645, -2.863, -7.785], [-2.865, -5.866, -7.095], [-5.947, -5.83, -7.082], [-3.214, -11.636, -7.065], [-3.224, -0.093, -7.045], [-7.39, -7.087, -7.081], [-4.402, -7.019, -7.085], [-4.772, -1.221, -7.106], [-1.7, -1.212, -6.998], [-7.598, -10.274, -6.933], [-4.553, -4.444, -6.895], [-1.481, -4.464, -6.867], [-4.558, -10.24, -6.851], [-3.064, -11.466, -5.074], [-6.138, -11.472, -5.077], [-6.032, -5.666, -5.076], [-2.993, -5.673, -5.098], [-3.038, -8.846, -4.931], [-6.076, -8.846, -4.931], [-6.076, -3.038, -4.931], [-3.038, -3.038, -4.931], [-7.596, -10.055, -4.864], [-4.557, -10.055, -4.864], [-4.557, -4.247, -4.864], [-1.519, -4.247, -4.864], [-6.076, -1.428, -4.054], [-3.038, -1.428, -4.054], [-6.076, -7.236, -4.054], [-3.038, -7.236, -4.054], [-4.557, -1.385, -3.02], [-1.519, -1.385, -3.02], [-4.557, -7.193, -3.02], [-7.596, -7.193, -3.02], [-7.596, -10.19, -2.931], [-4.557, -10.19, -2.931], [-4.557, -4.382, -2.931], [-1.519, -4.382, -2.931], [-6.076, -10.147, -1.897], [-3.038, -10.147, -1.897], [-3.038, -4.339, -1.897], [-6.076, -4.339, -1.897], [-4.557, -1.52, -1.087], [-1.519, -1.52, -1.087], [-4.557, -7.328, -1.087], [-7.596, -7.328, -1.087], [-3.038, -2.729, -1.02], [-6.076, -2.729, -1.02], [-3.038, -8.537, -1.02], [-6.076, -8.537, -1.02], [-3.038, -0.118, -0.913], [-6.076, -0.118, -0.913], [-3.038, -5.926, -0.913], [-6.076, -5.926, -0.913], [-4.557, -1.303, 0.913], [-1.519, -1.303, 0.913], [-4.557, -7.111, 0.913], [-7.596, -7.111, 0.913], [-7.596, -10.308, 1.02], [-4.557, -10.308, 1.02], [-4.557, -4.5, 1.02], [-1.519, -4.5, 1.02], [-6.076, -11.517, 1.087], [-3.038, -11.517, 1.087], [-3.038, -5.709, 1.087], [-6.076, -5.709, 1.087], [-4.557, -2.89, 1.897], [-1.519, -2.89, 1.897], [-4.557, -8.698, 1.897], [-7.596, -8.698, 1.897], [-3.038, -2.847, 2.931], [-6.076, -2.847, 2.931], [-3.038, -8.655, 2.931], [-6.076, -8.655, 2.931], [-3.038, -0.036, 3.02], [-6.076, -0.036, 3.02], [-3.038, -5.844, 3.02], [-6.076, -5.844, 3.02], [-4.557, -11.61, 4.054], [-7.596, -11.61, 4.054], [-1.519, -5.802, 4.054], [-4.557, -5.802, 4.054], [-3.038, -2.982, 4.864], [-6.076, -2.982, 4.864], [-3.038, -8.79, 4.864], [-6.076, -8.79, 4.864], [-1.519, -4.192, 4.931], [-4.557, -4.192, 4.931], [-7.596, -10.0, 4.931], [-4.557, -10.0, 4.931], [-1.527, -1.578, 5.065], [-4.566, -1.573, 5.076], [-7.588, -7.379, 5.135], [-4.542, -7.38, 5.11], [-3.045, -2.771, 6.89], [-6.092, -2.761, 6.894], [-6.047, -8.573, 6.978], [-3.048, -8.566, 6.992], [-3.063, -0.156, 7.001], [-6.119, -0.169, 7.018], [-1.556, -1.369, 7.0], [-4.584, -1.356, 7.012], [-6.038, -6.034, 7.107], [-3.011, -6.058, 7.184], [-4.538, -7.222, 7.088], [-7.554, -7.228, 7.156], [-6.069, -4.359, 7.787], [-2.985, -4.357, 7.808], [-3.1, -10.181, 7.855], [-6.057, -10.181, 7.871], [-4.534, -4.339, 8.817], [-7.62, -10.14, 8.851], [-1.481, -4.324, 8.895], [-4.575, -10.167, 8.998], [-1.609, -1.487, 8.962], [-4.615, -1.489, 8.985], [-7.455, -7.216, 9.299], [-4.543, -7.392, 9.466], [-6.168, -1.479, 9.942], [-3.099, -1.478, 10.001], [-2.932, -7.246, 10.3], [-6.04, -7.107, 10.5], [-4.565, -4.117, 10.622], [-7.722, -10.49, 10.649], [-1.502, -4.265, 10.781], [-4.636, -10.362, 10.921], [-6.201, -11.508, 10.975], [-6.129, -2.986, 10.98], [-3.142, -11.566, 10.995], [-3.054, -3.029, 11.016], [-2.925, -5.519, 11.19], [-2.402, -8.934, 11.249], [-5.874, -5.372, 11.28], [-6.397, -7.733, 12.332], [-3.752, -7.515, 12.841], [-4.985, -8.979, 12.894], [-8.1, -8.155, 12.954], [-4.71, -1.261, 13.107], [-4.368, -5.462, 13.326], [-5.129, -9.8, 14.6], [-5.238, -3.72, 14.683], [-2.584, -5.23, 14.686], [-8.129, -8.545, 14.743], [-5.204, -0.261, 14.756], [-5.275, -6.661, 14.914], [-2.252, -1.816, 14.942], [-6.349, -1.88, 15.914], [-3.228, -10.157, 15.917], [-3.315, -3.482, 15.947], [-3.234, -0.159, 15.945], [-6.254, -8.425, 16.032], [-6.402, -5.133, 16.032], [-3.281, -6.841, 16.076], [-1.264, -0.186, 17.834], [-7.37, -10.139, 17.852], [-4.334, -1.819, 17.852], [-1.32, -3.472, 17.877], [-7.373, -6.817, 17.883], [-4.305, -8.496, 17.882], [-5.233, -10.14, 17.898], [-4.352, -5.151, 17.902], [-5.258, -0.182, 17.917], [-5.278, -3.489, 17.93], [-2.226, -8.495, 17.941], [-2.265, -5.143, 17.954], [-2.215, -1.828, 17.978], [-5.267, -6.8, 17.99], [-6.311, -8.484, 19.821], [-3.279, -6.81, 19.833], [-6.324, -5.141, 19.829], [-3.27, -0.176, 19.818], [-3.271, -10.147, 19.816], [-3.284, -3.478, 19.826], [-6.31, -1.829, 19.827], [-5.262, -6.804, 21.723], [-2.211, -5.142, 21.738], [-5.247, -3.485, 21.753], [-5.23, -10.145, 21.736], [-2.231, -8.485, 21.719], [-2.196, -1.832, 21.768], [-5.246, -0.178, 21.76], [-7.37, -6.804, 21.714], [-4.339, -5.139, 21.733], [-1.293, -3.481, 21.743], [-7.386, -10.146, 21.73], [-4.319, -8.486, 21.717], [-4.334, -1.831, 21.752], [-1.288, -0.179, 21.741], [-6.329, -8.47, 23.583], [-3.294, -6.819, 23.611], [-6.313, -5.141, 23.668], [-3.259, -0.179, 23.686], [-3.271, -10.136, 23.711], [-3.26, -3.483, 23.685], [-6.292, -1.82, 23.724]]}, "structure_relaxed_in_r2scan": {"lattice_angstrom": [[-6.077, 0.0, 0.0], [-3.038, -11.616, 0.0], [2.588, 3.606, 40.161]], "species": ["B", "B", "B", "B", "B", "B", "B", "B", "B", "B", "B", "B", "B", "B", "Y", "Y", "Y", "Y", "Y", "O", "O", "O", "O", "O", "O", "O", "Y", "Y", "Ga", "Ga", "Ga", "Ga", "O", "O", "O", "O", "O", "O", "O", "O", "Ga", "Ga", "Ga", "Ga", "Ga", "Ga", "Ga", "Ga", "O", "O", "O", "O", "O", "O", "O", "O", "O", "O", "O", "O", "O", "O", "O", "O", "Ga", "Ga", "Ga", "Ga", "Ga", "Ga", "Ga", "Ga", "O", "O", "O", "O", "O", "O", "O", "O", "Ga", "Ga", "Ga", "Ga", "Ga", "Ga", "Ga", "Ga", "O", "O", "O", "O", "O", "O", "O", "O", "O", "O", "O", "O", "O", "O", "O", "O", "Ga", "Ga", "Ga", "Ga", "Ga", "Ga", "Ga", "Ga", "O", "O", "O", "O", "O", "O", "O", "O", "Ga", "Ga", "Ga", "Ga", "Ga", "Ga", "Ga", "Ga", "O", "O", "O", "O", "O", "O", "O", "O", "O", "O", "O", "O", "O", "O", "Ga", "Ga", "O", "O", "Ga", "Ga", "Ga", "Ga", "Ga", "Ga", "O", "O", "O", "O", "O", "O", "O", "O", "Ga", "Ga", "Ga", "Ga", "Ga", "Ga", "Ga", "Ga", "O", "O", "O", "O", "O", "O", "O", "O", "O", "Ga", "Ga", "Ga", "Y", "O", "O", "O", "O", "O", "O", "O", "Y", "Y", "Y", "Y", "Y", "Y", "Y", "B", "B", "B", "B", "B", "B", "B", "B", "B", "B", "B", "B", "B", "B", "Y", "Y", "Y", "Y", "Y", "Y", "Y", "B", "B", "B", "B", "B", "B", "B", "B", "B", "B", "B", "B", "B", "B", "Y", "Y", "Y", "Y", "Y", "Y", "Y"], "cartesian_positions_angstrom": [[-1.722, -0.457, -14.759], [-8.021, -10.464, -14.71], [-4.144, -0.486, -14.725], [-3.918, -10.442, -14.717], [-7.962, -7.181, -14.618], [-4.707, -8.821, -14.645], [-3.865, -7.185, -14.619], [-3.971, -3.796, -14.614], [-4.952, -2.097, -14.632], [-7.162, -8.812, -14.559], [-0.861, -2.116, -14.61], [-1.785, -3.773, -14.529], [-6.931, -5.444, -14.508], [-4.889, -5.448, -14.511], [-6.046, -10.629, -12.871], [-6.092, -0.351, -12.757], [-2.845, -5.519, -12.728], [-5.852, -7.292, -12.73], [-5.752, -3.647, -12.651], [-1.913, -0.502, -11.462], [-7.874, -10.52, -11.408], [-7.517, -6.847, -11.363], [-4.816, -9.521, -11.375], [-4.219, -6.809, -11.341], [-4.104, -4.208, -11.274], [-4.966, -1.587, -11.22], [-2.837, -8.54, -11.099], [-2.933, -2.356, -10.83], [-7.336, -5.201, -10.175], [-5.009, -0.149, -9.992], [-4.325, -5.56, -9.97], [-5.053, -10.74, -9.956], [-3.374, -0.096, -9.105], [-5.892, -5.701, -9.047], [-3.474, -11.364, -9.041], [-2.773, -5.66, -9.015], [-5.809, -9.029, -8.906], [-2.84, -8.674, -8.921], [-6.237, -2.832, -8.856], [-3.15, -2.882, -8.77], [-7.352, -8.713, -7.924], [-4.744, -2.882, -7.836], [-4.35, -8.673, -7.835], [-1.602, -2.849, -7.765], [-2.881, -5.873, -7.091], [-5.958, -5.846, -7.081], [-3.201, -11.64, -7.054], [-3.206, -0.08, -7.053], [-7.414, -7.096, -7.045], [-4.412, -7.041, -7.041], [-4.746, -1.226, -7.011], [-1.682, -1.216, -6.925], [-7.606, -10.263, -6.89], [-4.547, -4.456, -6.856], [-1.486, -4.468, -6.838], [-4.55, -10.238, -6.828], [-3.063, -11.452, -5.027], [-6.129, -11.457, -5.037], [-6.037, -5.658, -5.042], [-2.997, -5.664, -5.057], [-3.038, -8.846, -4.931], [-6.076, -8.846, -4.931], [-6.076, -3.038, -4.931], [-3.038, -3.038, -4.931], [-7.596, -10.055, -4.864], [-4.557, -10.055, -4.864], [-4.557, -4.247, -4.864], [-1.519, -4.247, -4.864], [-6.076, -1.428, -4.054], [-3.038, -1.428, -4.054], [-6.076, -7.236, -4.054], [-3.038, -7.236, -4.054], [-4.557, -1.385, -3.02], [-1.519, -1.385, -3.02], [-4.557, -7.193, -3.02], [-7.596, -7.193, -3.02], [-7.596, -10.19, -2.931], [-4.557, -10.19, -2.931], [-4.557, -4.382, -2.931], [-1.519, -4.382, -2.931], [-6.076, -10.147, -1.897], [-3.038, -10.147, -1.897], [-3.038, -4.339, -1.897], [-6.076, -4.339, -1.897], [-4.557, -1.52, -1.087], [-1.519, -1.52, -1.087], [-4.557, -7.328, -1.087], [-7.596, -7.328, -1.087], [-3.038, -2.729, -1.02], [-6.076, -2.729, -1.02], [-3.038, -8.537, -1.02], [-6.076, -8.537, -1.02], [-3.038, -0.118, -0.913], [-6.076, -0.118, -0.913], [-3.038, -5.926, -0.913], [-6.076, -5.926, -0.913], [-4.557, -1.303, 0.913], [-1.519, -1.303, 0.913], [-4.557, -7.111, 0.913], [-7.596, -7.111, 0.913], [-7.596, -10.308, 1.02], [-4.557, -10.308, 1.02], [-4.557, -4.5, 1.02], [-1.519, -4.5, 1.02], [-6.076, -11.517, 1.087], [-3.038, -11.517, 1.087], [-3.038, -5.709, 1.087], [-6.076, -5.709, 1.087], [-4.557, -2.89, 1.897], [-1.519, -2.89, 1.897], [-4.557, -8.698, 1.897], [-7.596, -8.698, 1.897], [-3.038, -2.847, 2.931], [-6.076, -2.847, 2.931], [-3.038, -8.655, 2.931], [-6.076, -8.655, 2.931], [-3.038, -0.036, 3.02], [-6.076, -0.036, 3.02], [-3.038, -5.844, 3.02], [-6.076, -5.844, 3.02], [-4.557, -11.61, 4.054], [-7.596, -11.61, 4.054], [-1.519, -5.802, 4.054], [-4.557, -5.802, 4.054], [-3.038, -2.982, 4.864], [-6.076, -2.982, 4.864], [-3.038, -8.79, 4.864], [-6.076, -8.79, 4.864], [-1.519, -4.192, 4.931], [-4.557, -4.192, 4.931], [-7.596, -10.0, 4.931], [-4.557, -10.0, 4.931], [-1.525, -1.582, 5.033], [-4.564, -1.577, 5.046], [-7.562, -7.394, 5.05], [-4.526, -7.39, 5.044], [-3.03, -2.757, 6.863], [-6.083, -2.757, 6.866], [-6.022, -8.569, 6.884], [-3.016, -8.566, 6.866], [-3.059, -0.142, 6.951], [-6.119, -0.153, 6.969], [-1.551, -1.361, 7.011], [-4.58, -1.346, 7.02], [-5.979, -5.968, 6.92], [-2.934, -5.954, 6.921], [-4.459, -7.156, 7.076], [-7.501, -7.169, 7.075], [-6.036, -4.376, 7.782], [-2.949, -4.363, 7.794], [-3.114, -10.146, 7.808], [-6.064, -10.156, 7.829], [-4.498, -4.322, 8.792], [-7.635, -10.112, 8.788], [-1.448, -4.348, 8.876], [-4.58, -10.119, 8.95], [-1.603, -1.453, 8.952], [-4.603, -1.463, 8.961], [-7.376, -7.211, 9.01], [-4.316, -7.216, 9.033], [-6.154, -1.443, 9.951], [-3.097, -1.498, 10.016], [-2.79, -7.191, 10.092], [-5.83, -7.655, 10.164], [-4.539, -4.191, 10.63], [-7.718, -10.361, 10.613], [-1.404, -4.359, 10.798], [-4.683, -10.291, 10.956], [-6.232, -11.461, 10.896], [-6.099, -2.991, 10.91], [-3.129, -11.462, 10.902], [-3.015, -3.089, 10.963], [-2.854, -5.608, 11.149], [-2.375, -8.758, 11.206], [-5.8, -5.405, 11.363], [-6.531, -8.11, 13.335], [-3.891, -7.634, 13.016], [-5.063, -9.183, 13.042], [-8.279, -8.276, 13.097], [-4.67, -1.42, 13.287], [-4.462, -5.585, 13.34], [-5.21, -10.054, 14.791], [-5.33, -3.653, 14.752], [-2.657, -5.259, 14.766], [-8.468, -8.604, 14.98], [-5.273, -0.338, 14.836], [-5.294, -6.571, 15.073], [-2.363, -1.858, 15.026], [-6.444, -1.914, 15.977], [-3.335, -10.226, 16.067], [-3.418, -3.522, 15.989], [-3.307, -0.165, 15.984], [-6.381, -8.41, 15.841], [-6.526, -5.111, 16.067], [-3.37, -6.864, 16.174], [-1.398, -0.217, 17.925], [-7.394, -10.149, 17.915], [-4.413, -1.851, 17.941], [-1.411, -3.495, 17.95], [-7.416, -6.848, 17.923], [-4.484, -8.516, 17.931], [-5.374, -10.149, 17.973], [-4.452, -5.169, 17.985], [-5.295, -0.22, 17.994], [-5.348, -3.515, 17.993], [-2.228, -8.516, 18.026], [-2.33, -5.162, 18.011], [-2.313, -1.857, 18.037], [-5.38, -6.829, 18.04], [-6.394, -8.506, 19.871], [-3.358, -6.842, 19.822], [-6.411, -5.167, 19.866], [-3.352, -0.195, 19.856], [-3.351, -10.174, 19.813], [-3.368, -3.511, 19.848], [-6.389, -1.854, 19.853], [-5.263, -6.833, 21.739], [-2.338, -5.177, 21.764], [-5.28, -3.489, 21.784], [-5.275, -10.175, 21.743], [-2.337, -8.503, 21.749], [-2.28, -1.86, 21.755], [-5.323, -0.201, 21.782], [-7.53, -6.829, 21.738], [-4.364, -5.177, 21.76], [-1.426, -3.493, 21.78], [-7.495, -10.174, 21.751], [-4.371, -8.511, 21.755], [-4.42, -1.857, 21.761], [-1.373, -0.197, 21.781], [-6.408, -8.499, 23.56], [-3.379, -6.849, 23.684], [-6.373, -5.175, 23.575], [-3.344, -0.209, 23.698], [-3.346, -10.146, 23.737], [-3.344, -3.519, 23.72], [-6.377, -1.848, 23.722]]}}], "notes_on_the_results": {"notes": ["in cell 1 one or more of the contact's atoms have at least four O neighbours, as in their oxide, which the mixed layer's thickness can miss; the barrier is that of this reacted interface", "in cell 1 the two interfaces together hold much more O than the semiconductor's formula gives, as the search could add and remove atoms; a real contact with less O to draw on could have another barrier", "at electron barriers under 0.31 eV the Fermi level is inside r²SCAN's own conduction band, whose electrons may hold the barrier up", "in its cell the two crystals have mixed, so the interface isn't abrupt: the barrier there is that of the mixed layer found, and not of the contact's own crystal and face, and the interface energy includes the heat of that reaction, as far as this thin cell and short search let it go", "the search could add or remove atoms at the chemical potentials given, as if from a reservoir, and the interface energy includes what that gained; had the two crystals been their only source, with pure elements left over, the same cells would give −0.08 J/m², or less if those elements reacted in turn", "the valence edge is the highest level on the k-mesh, without spin–orbit coupling, so the gap and the hole barrier may be a little over this method's converged values"]}, "run_times": ["structure search with the learned potential PET-MAD (237 atoms): 1,312 s on 16 vCPUs (AMD EPYC).", "r²SCAN relaxation (237 atoms): 1,635 s on 16 vCPUs (Intel Xeon).", "r²SCAN single point (237 atoms): 689 s on 16 vCPUs (AMD EPYC)."]}